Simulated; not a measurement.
{"formula": "BiIn2S4", "space_group": "Imma", "property": "Seebeck coefficient against doping and temperature", "of": {"carriers": "holes"}, "method": {"name": "Boltzmann equation at a constant relaxation time, on HSE06's bands with spin–orbit coupling, as our own script fitted them to its levels and r²SCAN's", "program": "The DFT code and BoltzTraP2 26.3.1", "known_error": "In our tests on five undoped semimetals at 300 K, it had the wrong sign in two, and missed the measured coefficients by 8 to 79 μV/K, while it gave another, Fe₂VAl, a false gap of about 1 eV. In later tests with the DFT code on ScAs and WSi₂, whose bands overlap by over 1 eV, it had the right signs, and missed their small coefficients by up to 7 μV/K. Our only test on a doped crystal whose bands overlap by over 0.1 eV in r²SCAN was Cu₃SbSe₄, which is really a semiconductor, and there it missed measured coefficients by up to 370 μV/K."}, "notes": ["Each mass is that of one parabolic band with as many holes and the same conductivity or Seebeck coefficient. Those are of the holes alone, and count the undoped crystal's own among them. The Seebeck mass is null where no such band was found.", "The values without an axis are for grains of all orientations side by side.", "While one sign of carrier conducts, the coefficient depends on how the relaxation time changes with energy, and not on its length. The second set of values has scattering in proportion to the density of states, which in doped crystals missed measurements by more, nearly always falling short, and sometimes had the wrong sign. Among undoped semimetals it had the measured sign in CoSi, NbP, NbAs, TaAs and ScAs, but on r²SCAN's bands not in Fe₂VAl.", "Doping only moves the Fermi level in the static crystal's bands, which is crude at 10²¹ per cm³. Phonon drag and polarons are left out, and whether the crystal can be so doped or so heated isn't calculated.", "The remaining notes are on the crystal's structure and ground state.", "Another structure of this formula, one built by analogy with a form of BiGa₂S₄, in space group P4/nnc, lies 79 meV per atom below the crystal."], "caution": "Some of these results are doubtful; see the notes after them.", "values": {"net_doping_per_cm3": [1e+18, 1e+19, 1e+20, 1e+21], "seebeck_coefficient_microvolt_per_K": {"300 K": [-5, -5, -5, -4], "600 K": [-8, -8, -8, -9], "900 K": [-11, -11, -11, -15]}, "seebeck_coefficient_with_scattering_by_density_of_states_microvolt_per_K": {"300 K": [11, 11, 12, 12], "600 K": [20, 20, 20, 19], "900 K": [28, 28, 28, 23]}, "seebeck_coefficient_by_axis_microvolt_per_K": {"a": {"300 K": [-1, -1, -2, -3], "600 K": [-3, -3, -3, -7], "900 K": [-6, -6, -6, -12]}, "b": {"300 K": [-8, -8, -8, -6], "600 K": [-15, -15, -14, -13], "900 K": [-19, -20, -20, -20]}, "c": {"300 K": [-2, -2, -2, -2], "600 K": [-2, -2, -3, -6], "900 K": [-3, -3, -4, -10]}}, "conductivity_over_relaxation_time_1e18_per_ohm_m_s": {"300 K": [200, 200, 200, 190], "600 K": [200, 200, 200, 190], "900 K": [200, 200, 190, 180]}, "conductivity_over_relaxation_time_by_axis_1e18_per_ohm_m_s": {"a": {"300 K": [150, 150, 150, 150], "600 K": [150, 150, 150, 140], "900 K": [150, 150, 150, 140]}, "b": {"300 K": [270, 270, 260, 240], "600 K": [270, 270, 260, 240], "900 K": [260, 260, 260, 240]}, "c": {"300 K": [180, 180, 180, 180], "600 K": [180, 180, 180, 170], "900 K": [180, 180, 180, 170]}}, "undoped_seebeck_coefficient_microvolt_per_K": {"300 K": -5, "600 K": -8, "900 K": -11}, "undoped_seebeck_coefficient_with_scattering_by_density_of_states_microvolt_per_K": {"300 K": 11, "600 K": 20, "900 K": 28}, "undoped_seebeck_coefficient_by_axis_microvolt_per_K": {"a": {"300 K": -1, "600 K": -3, "900 K": -6}, "b": {"300 K": -8, "600 K": -15, "900 K": -19}, "c": {"300 K": -2, "600 K": -2, "900 K": -3}}, "undoped_conductivity_over_relaxation_time_1e18_per_ohm_m_s": {"300 K": 200, "600 K": 200, "900 K": 200}, "undoped_conductivity_over_relaxation_time_by_axis_1e18_per_ohm_m_s": {"a": {"300 K": 150, "600 K": 150, "900 K": 150}, "b": {"300 K": 270, "600 K": 270, "900 K": 260}, "c": {"300 K": 180, "600 K": 180, "900 K": 180}}, "undoped_carriers_of_each_sign_per_cm3": {"300 K": 2.4e+21, "600 K": 2.4e+21, "900 K": 2.4e+21}, "fermi_level_below_the_valence_band_top_eV": {"300 K": [0.71, 0.71, 0.72, 0.81], "600 K": [0.71, 0.72, 0.72, 0.81], "900 K": [0.72, 0.73, 0.73, 0.82]}, "conductivity_mass_in_electron_masses": {"300 K": [0.69, 0.69, 0.7, 0.77], "600 K": [0.71, 0.71, 0.71, 0.78], "900 K": [0.73, 0.73, 0.74, 0.81]}, "seebeck_mass_in_electron_masses": {"300 K": [0.32, 0.32, 0.3, null], "600 K": [0.32, 0.32, 0.3, null], "900 K": [0.31, 0.3, 0.29, 0.1]}, "overlap_of_these_bands_eV": 2.12}, "structure": {"cell": {"a": 7.875, "b": 8.095, "c": 11.25}, "sites": [["Bi", "4a", 0, 0, 0], ["In", "4c", 0.25, 0.25, 0.25], ["In", "4e", 0, 0.25, 0.6342], ["S", "8h", 0, 0.024, 0.2501], ["S", "8i", 0.2487, 0.25, 0.0102]], "relaxed_in": "r²SCAN+rVV10", "starting_structure": "a calculated one from the Alexandria database"}, "ground_state": {"method": "r²SCAN+rVV10", "program": "dft", "energy_above_hull_meV_per_atom": 120, "magnetic_order": "none"}, "notes_on_the_results": {"notes": ["The bands are r²SCAN's, corrected by a fit to HSE06's own levels at 36 k-points. Near the edges the fit misses a point that is left out of it by about 5 meV, on average.", "The bands have an overlap of 2.12 eV, against an overlap of 1.91 eV in r²SCAN with spin–orbit coupling. A narrow gap or an overlap can change much with the method, and these results with it. HSE06 was made self-consistent on a thin k-mesh, which can widen a narrow gap by about 0.05 eV.", "Within 0.3 eV of their top, the valence bands have maxima at the zone-boundary point k = (0.5, 0.5, 0.5) (2 valleys) and at a point near k = (0.14, 0.72, 0) (2 valleys, 0.24 eV lower). Here k is in the reciprocal axes of the conventional cell. Valleys with a barrier of under 15 meV between them count as one.", "BoltzTraP2 interpolated the bands from 706 k-points that symmetry leaves distinct, and misses further points in and around the overlap by about 4 meV.", "If the real crystal has a gap, even HSE06 may leave it too narrow or closed, since the structure was relaxed without one, which can move the bonds that set it.", "The undoped crystal's own electrons and holes change the coefficient by 10 μV/K or more up to 10²¹ per cm³ at 300 K, up to 10²¹ at 600 K and up to 10²¹ at 900 K, and the second set's often at heavier doping and lower temperature too. Those values, of which some even have their sign reversed, hang on the overlap, and on giving electrons and holes the same relaxation time.", "The undoped values hang on the overlap, and the coefficient above all on the assumption that electrons and holes have the same relaxation time. At 300, 600 and 900 K the two sets disagree even in its sign, so the bands alone don't settle it.", "No doping that was calculated gives the coefficient the carriers' own sign, so they have no power factor.", "The remaining notes are on the crystal's structure and ground state.", "Spin–orbit coupling takes the ground state's density of states at the Fermi level from 0.25 to 0.30 per eV per atom."]}, "run_times": {"this_property": ["r²SCAN single point (14 atoms, 3×3×3 k-mesh): 8 s on 4 vCPUs (AMD EPYC).", "r²SCAN single point (14 atoms, 288 k-points): 7 s on 16 vCPUs (AMD EPYC).", "r²SCAN single point with band energies (14 atoms, 5×5×5 k-mesh, bands at 102 k-points): 12 s on 16 vCPUs (AMD EPYC).", "r²SCAN+SOC single point with band energies, 12 runs (14 atoms, 144 k-points): from 26 s (bands at 6 k-points) to 1.8 min (bands at 84 k-points) on 16 vCPUs (Intel Xeon), summing to 15 min.", "Gaussian-process model of a hybrid's correction to the bands, 3 runs: 1 to 2 s each on 4 vCPUs (AMD EPYC), summing to 5 s.", "HSE06+SOC single point with band energies, 2 runs (14 atoms, 16 k-points, light settings): 2.4 min (bands at 12 k-points) and 2.5 min (bands at 18 k-points) on 32 vCPUs (Intel Xeon).", "BoltzTraP2, band interpolation and Boltzmann transport (14 atoms, 12 bands, 706 irreducible k-points): 17 s on 4 vCPUs (AMD EPYC).", "BoltzTraP2, band interpolation and search for valleys (14 atoms, 12 bands, 706 irreducible k-points): 12 s on 4 vCPUs (AMD EPYC).", "Together these used 6.7 vCPU-hours."]}}